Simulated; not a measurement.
{"formula": "EuReH9", "space_group": "Cmcm", "property": "band gap", "method": {"name": "HSE06, without phonons or spin–orbit coupling, but for the values that name the coupling", "program": "our DFT code", "known_error": "In our tests on three rock-salt chalcogenides of divalent europium, HSE06's gap was 1 to 1.5 eV narrower than the measured one, and we have no test on its other compounds."}, "notes": ["With divalent europium this gap depends on the code: VASP's is usually about 0.3 eV narrower than our DFT code's.", "That is with the moments along c, and is only an estimate, since a magnet's band edges may be other states in the two methods.", "The remaining notes are on the crystal's structure and ground state.", "r²SCAN can make the volume of a compound of divalent Eu 5% too small.", "r²SCAN puts europium's filled 4f states too high, so the real gap may be much wider than r²SCAN's.", "r²SCAN can choose the wrong magnetic order, or give one to a crystal that really has none."], "caution": "The crystal's structure or ground state is in some doubt; see the notes after the results.", "values": {"band_gap_eV": 2.52, "gap_type": "direct", "valence_top_at": "Γ", "conduction_bottom_at": "Γ", "least_direct_gap_eV": 2.52, "band_gap_with_spin_orbit_eV": 2.31}, "structure": {"cell": {"a": 4.978, "b": 8.803, "c": 8.8}, "sites": [["Eu", "4a", 0, 0, 0], ["Re", "4c", 0, 0.3342, 0.25], ["H", "4c", 0, 0.1465, 0.25], ["H", "8f", 0, 0.4292, 0.0853], ["H", "8g", 0.2419, 0.4694, 0.25], ["H", "16h", 0.2411, 0.2637, 0.1336]], "relaxed_in": "r²SCAN", "starting_structure": "a guess, made by putting other elements into another crystal's structure, and relaxing or resizing it with learned potentials"}, "ground_state": {"method": "r²SCAN", "program": "our DFT code", "energy_above_hull_meV_per_atom": 0, "band_gap_eV": 0.64, "band_gap_with_spin_orbit_eV": 0.43, "magnetic_order": "ferromagnetic", "kind_of_order_is_decided_in_this_method": false}, "notes_on_the_results": {"notes": ["Both edges belong to the majority spin.", "The gap with spin–orbit coupling is HSE06's, less the 0.21 eV that the coupling takes from the gap in r²SCAN on this structure.", "The remaining notes are on the crystal's structure and ground state.", "The magnetic order is undecided, since the lowest states are too close to rank with confidence.", "The gap depends on the order: in r²SCAN and on the same k-points, another state, with opposed spins and no net moment, has a gap that is 0.15 eV wider."]}, "run_times": {"this_property": ["Our DFT code, HSE06 single point with band energies (22 atoms, 75 k-points, bands at 5 k-points, spin-polarised): 46 s on 16 vCPUs (Intel Xeon)."]}}